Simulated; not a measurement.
{"formula": "CdTe", "space_group": "P6_422", "property": "point defect", "of": {"defect": "Ce on Cd's site"}, "method": {"name": "r²SCAN+rVV10 supercell at one k-point, searched from several starting structures in PBEsol, corrected for its size, and set against HSE06's band edges", "program": "VASP 6.6.1, with our DFT code for the band edges and the permittivity, and pydefect 0.10.1 for the correction", "known_error": "Levels of a 4f shell weren't checked against measurement, but in r²SCAN Eu's lay 1.1 and 2.9 eV nearer the valence band, in two crystals, than an empirical model of spectra puts them; formation energies were 0.5 eV off for Schottky and Frenkel pairs, nearly all in halides, and a like calculation of neutral oxygen vacancies was 0.8 eV off."}, "notes": ["Charges from +2 to 0 were calculated, in a supercell of 54 atoms whose images lie 13.0 Å apart. There, at one mean-value k-point, away from Γ, VASP relaxed 14 defect structures with PBEsol, and then, with r²SCAN+rVV10, the best at each charge that the defect held. A relaxation stops, often at its first step in the second functional, once it is predicted to gain under 4 meV more in the first or 8 meV in the second, and that gain is counted. One that runs out of steps may have up to 50 meV left. The size correction (after Kumagai and Oba) uses a static permittivity of 17.2 to 17.9 by axis.", "Only the nearest neighbours are listed, so longer bonds may be left out.", "The remaining notes are on the crystal's structure and ground state.", "A real form can lie above another if it is made at high pressure or temperature. DFT can also misrank two forms, as r²SCAN puts rutile above anatase, and hcp Co above bcc.", "Without spin–orbit coupling, a narrow gap in r²SCAN+rVV10 of a compound of Sb, Te, Hg or Tl can be too wide as well as too narrow."], "caution": "Some of these results are doubtful; see the notes after them.", "values": {"stable_charges": null, "transition_levels": null, "formation_energy_with_fermi_level_at_valence_band_top_eV": null, "formation_energy_with_fermi_level_in_mid_gap_eV": null}, "structure": {"cell": {"a": 4.526, "c": 10.426}, "sites": [["Cd", "3c", 0.5, 0, 0], ["Te", "3d", 0.5, 0, 0.5]], "relaxed_in": "r²SCAN+rVV10", "starting_structure": "a calculated one from the Materials Project"}, "ground_state": {"method": "r²SCAN+rVV10", "program": "our DFT code", "energy_above_hull_meV_per_atom": 72, "magnetic_order": "none"}, "notes_on_the_results": {"notes": ["The band edges are HSE06's, by our DFT code, 0.9 eV apart. Aligned by the mean electrostatic potential, HSE06's valence-band top lies 0.20 eV below r²SCAN+rVV10's, and its conduction-band bottom 0.10 eV above r²SCAN+rVV10's, whose gap is 0.62 eV with the supercell's settings. These values leave out spin–orbit coupling, which narrows the ground state's gap by 0.09 eV. Unless it is said below, a deep level stays put while those edges move, so its depth changes by that edge's shift.", "The defect's levels aren't settled, since at a charge of 0 a run didn't finish or didn't settle.", "The study goes on without counting those runs of the defect, so none of the numbers below is settled. As the Fermi level rises through the gap, the defect's charge goes from +1 to 0. (+1/0) isn't settled: at a charge of 0, a state that holds its electron may be missing. It isn't known whether the defect can turn negative.", "At a charge of +1, with one unpaired electron and 94% of the atoms' spin on one Ce, it has 6 Te at 3.09 to 3.33 Å, where Cd had 4 Te at 2.85 Å, and lies 1.1 Å off the site.", "Formation energy, not settled: 0.60 eV with the Fermi level in mid-gap (0.14 eV at the valence-band top and 1.06 eV or less at the conduction-band bottom), under the conditions of growth that favour the defect most, with chemical potentials, counted from the elements at 0 K, of −3.01 eV for Ce and 0.00 eV for Cd, in equilibrium with elemental Cd and solid Ce₂Te₃ from the Materials Project.", "At a charge of 0 at least one starting structure didn't settle, or rearranged the whole cell, and is left out. Where Ce has a partly filled d or f shell, its levels are less sure, since r²SCAN misplaces such a shell. Spin–orbit coupling is left out, though it is strong in the f shell of Ce.", "These further numbers aren't settled. By r²SCAN+rVV10's own states, at +2, +1 and 0, (+1/0) lies 0.70 eV inside the conduction band. A carrier in a wide orbital is counted from its band edge there, and moves with it from r²SCAN to HSE06. The energy of so spread an electron depends on the cell. At its one k-point, the perfect crystal's lowest empty level lies 1.06 eV above the conduction-band bottom.", "The remaining notes are on the crystal's structure and ground state.", "The crystal's relaxation began in space group P3_121 with 6 atoms in the primitive cell, and ended within 0.03 Å of the higher symmetry of space group P6_422.", "The crystal lies 72 meV per atom above another structure of this formula, a measured one (COD 9008840) in space group F-43m."]}, "run_times": {"this_property": ["Our DFT code, r²SCAN single point, 2 runs (6 atoms): 9 s (75 k-points) and 12 s (243 k-points) on 4 vCPUs (AMD EPYC).", "Our DFT code, r²SCAN single point with band energies, 2 runs (6 atoms, 144 k-points): 11 s (bands at 6 k-points) and 19 s (bands at 70 k-points) on 4 vCPUs (AMD EPYC).", "Our DFT code, HSE06 single point with band energies (6 atoms, 72 k-points, bands at 1 k-point): 45 s on 16 vCPUs (AMD EPYC).", "Our DFT code, r²SCAN single point with band energies (6 atoms, 144 k-points, bands at 4 k-points): 11 s on 4 vCPUs (AMD EPYC).", "Our DFT code, r²SCAN DFPT Γ-point phonons, permittivity and Born charges with their ground state (6 atoms, 144 k-points, further k-points of its own for the field's response): 56 s on 16 vCPUs (AMD EPYC).", "pydefect, finite-size charge corrections, 9 runs: 2 to 3 s each on 4 vCPUs (AMD EPYC), summing to 22 s.", "Its runs, timed or not, include those on the perfect crystal, and any on an element, but not those behind its hull of competing phases."]}}